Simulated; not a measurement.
{"formula": "K5OI2Br", "space_group": "Immm", "property": "spin–orbit splittings at the band edges", "method": {"name": "r²SCAN with spin–orbit coupling", "program": "dft", "known_error": "In our tests on 11 semiconductors with no atom heavier than tellurium, r²SCAN's split-off energies were typically 5% under the measured ones (in Carrier and Wei, arXiv:cond-mat/0403409), while its gaps are usually too narrow, and its spin splittings have had only one test against measurement (Sakano et al., arXiv:1205.3005)."}, "notes": ["The bands, and so the gap, were made self-consistent with spin–orbit coupling, with no atom moved.", "The crystal has an inversion, which with time reversal keeps every level twofold, so no band's spins are split.", "The remaining notes are on the crystal's structure and ground state.", "The gap in r²SCAN+rVV10 is typically 20 to 30% too narrow, by our tests."], "structure": {"cell": {"a": 5.097, "b": 7.488, "c": 16.412}, "sites": [["K", "2a", 0, 0, 0], ["K", "8l", 0, 0.2581, 0.3884], ["O", "2b", 0, 0.5, 0.5], ["I", "4i", 0, 0, 0.2117], ["Br", "2d", 0.5, 0, 0.5]], "relaxed_in": "r²SCAN+rVV10", "starting_structure": "a calculated one from the Alexandria database"}, "values": {"r²SCAN_gap_without_the_coupling_eV": 1.88, "r²SCAN_gap_with_the_coupling_eV": 1.88, "valence_top_at": "Γ", "conduction_bottom_at": "Γ", "valence_spin_splitting_meV": 0, "valence_spin_splitting_coefficient_α_eV_Å": 0, "conduction_spin_splitting_meV": 0, "conduction_spin_splitting_coefficient_α_eV_Å": 0}, "ground_state": {"method": "r²SCAN+rVV10", "program": "dft", "energy_above_hull_meV_per_atom": 46, "magnetic_order": "none"}, "notes_on_the_results": {"notes": ["Without the coupling, neither edge is a threefold level that lies clear of the other bands, so no split-off energy is given."]}, "run_times": {"this_property": ["r²SCAN single point, 2 runs (9 atoms): 9 s (36 k-points) and 19 s (135 k-points) on 4 vCPUs (Intel Xeon).", "r²SCAN single point with band energies, 2 runs (9 atoms, 36 k-points): 10 s (bands at 4 k-points) and 15 s (bands at 60 k-points) on 4 vCPUs.", "r²SCAN+SOC single point with band energies (9 atoms, 36 k-points, with a search for the band edges over many further k-points): 24 s on 16 vCPUs (Intel Xeon).", "Together these used 9.9 vCPU-minutes."]}}